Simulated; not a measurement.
{"formula": "V3Al", "space_group": "P4/mmm", "property": "Bader charges", "method": {"name": "r²SCAN, with Bader's analysis of the density", "program": "our DFT code", "known_error": "In our tests on over 100 crystals, our DFT code's and VASP's mean charges of an element differed by 0.01 e in the median, and by about 0.3 e at most, in perchlorates, where our DFT code's match a calculation with all the electrons."}, "notes": ["A Bader charge is not an oxidation state: in a salt it's usually smaller, and in an alloy it also counts how the atoms share the space.", "Our own script averages the atoms' charges, and gives any maximum of the density on a bond between two like atoms of a non-metal or metalloid to those atoms.", "Electrons between the atoms, as in an electride, count as an atom's unless the density has a maximum there.", "The remaining notes are on the crystal's structure and ground state.", "r²SCAN can give a metal moments that are too large, or that the real one lacks, and can choose the wrong order.", "r²SCAN's large moments on V made several metals' volumes over 5% too large in our tests."], "caution": "The crystal's structure or ground state is in some doubt; see the notes after the results.", "structure": {"cell": {"a": 4.235, "c": 3.167}, "sites": [["V", "1a", 0, 0, 0], ["V", "2e", 0, 0.5, 0.5], ["Al", "1c", 0.5, 0.5, 0]], "relaxed_in": "r²SCAN", "starting_structure": "a calculated one from the Alexandria database"}, "values": {"mean_charges_e": {"V": 0.09, "Al": -0.27}, "mean_basin_volumes_Å3": {"V": 14.0, "Al": 14.9}}, "ground_state": {"method": "r²SCAN", "program": "our DFT code", "energy_above_hull_meV_per_atom": 63, "magnetic_order": "antiferromagnetic"}, "notes_on_the_results": {"notes": ["The remaining notes are on the crystal's structure and ground state.", "The crystal lies 63 meV per atom above another structure of this formula, one from our own calculations in space group Fm-3m."]}, "run_times": {"this_property": ["Our DFT code, r²SCAN single point with Bader charges (8 atoms, 810 k-points, spin-polarised): 54 s on 4 vCPUs (Intel Xeon)."]}}